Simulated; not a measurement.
{"material": "amorphous Si₀.₈La₀.₂O₁.₉ on GaN", "family": "amorphous insulators on GaN and silicon carbide", "design": {"channel": "GaN", "host": "Si", "guest": "La", "share": 0.2, "nitrogen": 0}, "what": "one cell of amorphous Si₀.₈La₀.₂O₁.₉", "formula": "La8O76Si32", "method": "Quenched from the melt with the learned potential PET-MAD, which also gave the vibrations, and relaxed with its cell in r²SCAN (our DFT code). The gap with vibrations is from one snapshot, so its difference from the gap at rest is noisy. A gap is at Γ. It passes over one filled level for every 20 anions, and up to as many empty ones that are spread over fewer than ten atoms. The optical permittivity is from r²SCAN in VASP.", "check_against_measurements": {"summary": "Barriers for holes were compared with 18 photoemission values from three groups, mostly of simple oxides on GaN. A change of insulator within one group's values was 0.63 eV off, against 1.03 eV for predicting no change, but among the metal oxides alone it was hardly better than predicting no change. Barriers for electrons failed the same check (1.6 eV off, no better than no change), and oxynitrides, the interface's own dipole and the other properties are unchecked.", "properties": {"barrier for holes": {"bar": "missed, with an error in a change of 0.63 eV, where 0.5 was allowed and predicting no change gives 1.03", "least_change_taken_as_resolved": "0.65 eV"}}, "failed": {"barrier for electrons": "an error in a change of 1.63 eV, against a bar of 0.50 and 1.60 for predicting no change"}}, "known_limit": "Against 12 measured cases on GaN and SiC, ten of this method's conduction edges were within about 0.8 eV, as often high as low. MgO's was about 3 eV too low, and that of an oxide of Al and Ti 1.5 eV too high. So a change in the barrier for electrons between insulators was no better than predicting none.", "caveats": ["By our own rule, a cell is partly crystallised if its cations' strongest Bragg peak is over half a perfect crystal's. Glassy ones have 0.15 to 0.4 of it, and some lie between.", "The hybrid's gaps of these glasses can miss those of real films by about 2 eV either way. Silica's is 9.9 eV against a measured 8.9 (Afanas'ev and Stesmans, 2000), and MgO's barriers on GaN are 2.3 eV for holes and 0.1 for electrons, against a measured 1.2 and 2.8 (Supardan and colleagues, 2019)."], "quench_ps": 13.8, "partly_crystallised": false, "density_g_cm3": 3.162, "optical_permittivity_zz": 2.519, "gap_ev": {"r2scan": 5.127, "hse06": 6.353, "dielectric_dependent_pbe0": 8.552, "dielectric_dependent_pbe0_with_vibrations": 8.24}, "cations": {"La": {"anions_around": 6.375, "median_bond_angstrom": 2.499}, "Si": {"anions_around": 4.0, "median_bond_angstrom": 1.626}}, "largest_force_left_ev_angstrom": 0.043, "structure_from_learned_potential": {"lattice_angstrom": [[11.971, 0.0, 0.0], [0.0, 11.971, 0.0], [0.0, 0.0, 11.971]], "sites_fractional": [["O", 0.6935, 0.9087, 0.0032], ["O", 0.3423, 0.9429, 0.8115], ["O", 0.8553, 0.6813, 0.5099], ["O", 0.6455, 0.2749, 0.1561], ["Si", 0.5631, 0.9141, 0.9652], ["Si", 0.9837, 0.123, 0.4086], ["La", 0.5637, 0.4382, 0.496], ["Si", 0.12, 0.4051, 0.1298], ["O", 0.1575, 0.2758, 0.1304], ["O", 0.8315, 0.7665, 0.8923], ["O", 0.7434, 0.5944, 0.6756], ["Si", 0.9584, 0.027, 0.9113], ["O", 0.6317, 0.5927, 0.2498], ["O", 0.8339, 0.2287, 0.757], ["La", 0.2469, 0.7843, 0.4231], ["Si", 0.2188, 0.9378, 0.1582], ["La", 0.2491, 0.0826, 0.9188], ["O", 0.7467, 0.9105, 0.3792], ["O", 0.5088, 0.3776, 0.3103], ["Si", 0.2794, 0.3614, 0.6398], ["O", 0.5524, 0.2625, 0.5998], ["Si", 0.5162, 0.7942, 0.5452], ["O", 0.9067, 0.9584, 0.8052], ["Si", 0.4511, 0.3206, 0.9717], ["O", 0.0576, 0.1796, 0.3088], ["O", 0.8742, 0.0894, 0.3334], ["Si", 0.2858, 0.229, 0.4478], ["O", 0.7193, 0.0295, 0.1815], ["O", 0.1958, 0.0748, 0.1623], ["O", 0.9554, 0.3803, 0.8406], ["O", 0.4065, 0.4151, 0.8836], ["O", 0.0819, 0.5673, 0.8302], ["O", 0.2551, 0.9501, 0.5141], ["Si", 0.4453, 0.1836, 0.6114], ["O", 0.493, 0.5951, 0.041], ["O", 0.2075, 0.7053, 0.7236], ["O", 0.6401, 0.735, 0.5496], ["O", 0.1573, 0.3586, 0.6865], ["O", 0.8539, 0.5556, 0.2323], ["Si", 0.5179, 0.29, 0.2075], ["Si", 0.9864, 0.6422, 0.4981], ["Si", 0.676, 0.5307, 0.7715], ["O", 0.429, 0.6235, 0.8333], ["Si", 0.8643, 0.6829, 0.9927], ["O", 0.7617, 0.6753, 0.08], ["O", 0.4447, 0.3578, 0.1065], ["O", 0.6443, 0.6132, 0.8735], ["O", 0.4942, 0.9694, 0.064], ["Si", 0.5282, 0.654, 0.9296], ["O", 0.4668, 0.1699, 0.227], ["Si", 0.7598, 0.0289, 0.3107], ["Si", 0.7854, 0.9755, 0.0739], ["Si", 0.167, 0.1873, 0.2326], ["O", 0.0996, 0.8725, 0.1803], ["O", 0.5551, 0.4882, 0.7202], ["O", 0.539, 0.905, 0.461], ["O", 0.3046, 0.9096, 0.2571], ["O", 0.7967, 0.2971, 0.9768], ["Si", 0.6867, 0.3408, 0.0441], ["La", 0.4483, 0.5478, 0.2115], ["O", 0.3821, 0.209, 0.9516], ["Si", 0.8289, 0.3269, 0.8478], ["O", 0.5864, 0.3221, 0.9528], ["Si", 0.431, 0.4967, 0.7801], ["O", 0.0702, 0.7374, 0.4603], ["O", 0.1218, 0.0466, 0.6737], ["O", 0.2893, 0.6618, 0.2635], ["O", 0.2669, 0.2282, 0.315], ["Si", 0.9803, 0.5377, 0.2739], ["O", 0.7429, 0.4223, 0.8064], ["O", 0.9781, 0.7323, 0.0484], ["O", 0.0698, 0.6284, 0.2239], ["Si", 0.7621, 0.7076, 0.602], ["Si", 0.7352, 0.5725, 0.1681], ["O", 0.2953, 0.3554, 0.5017], ["O", 0.0331, 0.935, 0.9823], ["La", 0.7451, 0.2079, 0.579], ["O", 0.0039, 0.763, 0.7608], ["O", 0.4848, 0.8454, 0.6679], ["O", 0.3491, 0.4735, 0.6765], ["O", 0.853, 0.0602, 0.9932], ["Si", 0.8873, 0.8257, 0.7836], ["La", 0.0346, 0.2171, 0.6957], ["Si", 0.0836, 0.657, 0.7261], ["La", 0.4838, 0.9952, 0.2493], ["Si", 0.1967, 0.6247, 0.1721], ["Si", 0.0002, 0.8579, 0.0902], ["O", 0.9853, 0.5393, 0.4082], ["O", 0.0433, 0.1256, 0.8811], ["O", 0.8973, 0.5592, 0.9486], ["O", 0.4005, 0.1645, 0.482], ["Si", 0.1569, 0.0327, 0.5453], ["O", 0.6506, 0.0827, 0.3807], ["O", 0.513, 0.7873, 0.9408], ["Si", 0.4605, 0.9547, 0.746], ["O", 0.2591, 0.9222, 0.0303], ["O", 0.709, 0.4668, 0.0846], ["O", 0.0497, 0.0146, 0.4579], ["O", 0.4656, 0.0658, 0.6701], ["O", 0.0286, 0.594, 0.6195], ["La", 0.276, 0.7636, 0.8926], ["O", 0.3482, 0.2493, 0.6831], ["O", 0.5564, 0.9705, 0.8421], ["O", 0.7002, 0.0149, 0.5853], ["O", 0.7191, 0.3775, 0.5011], ["Si", 0.0053, 0.4889, 0.9064], ["O", 0.0234, 0.4185, 0.2237], ["O", 0.8017, 0.8091, 0.6812], ["Si", 0.6589, 0.97, 0.4703], ["O", 0.1844, 0.168, 0.5126], ["O", 0.8799, 0.9009, 0.1371], ["O", 0.2166, 0.6809, 0.0526], ["O", 0.2247, 0.487, 0.1594], ["O", 0.0768, 0.439, 0.0078], ["O", 0.94, 0.1971, 0.5124], ["O", 0.4261, 0.715, 0.49]]}, "structure_after_r2scan": {"lattice_angstrom": [[12.183, -0.269, 0.21], [-0.269, 12.299, -0.012], [0.21, -0.012, 11.315]], "sites_fractional": [["O", 0.6843, 0.9018, 0.9987], ["O", 0.3377, 0.9475, 0.8039], ["O", 0.8417, 0.6775, 0.4851], ["O", 0.6444, 0.2839, 0.1657], ["Si", 0.5547, 0.9103, 0.9703], ["Si", 0.9903, 0.1101, 0.4063], ["La", 0.6228, 0.4483, 0.4741], ["Si", 0.1255, 0.3984, 0.1218], ["O", 0.1616, 0.2735, 0.1139], ["O", 0.8371, 0.7619, 0.8984], ["O", 0.7256, 0.5934, 0.6569], ["Si", 0.9489, 0.0324, 0.9067], ["O", 0.6405, 0.5632, 0.278], ["O", 0.8353, 0.2489, 0.7512], ["La", 0.2403, 0.7772, 0.4484], ["Si", 0.2105, 0.9405, 0.156], ["La", 0.2339, 0.0823, 0.899], ["O", 0.7507, 0.9079, 0.3858], ["O", 0.5028, 0.3722, 0.3259], ["Si", 0.2879, 0.3587, 0.6471], ["O", 0.5644, 0.2661, 0.5871], ["Si", 0.517, 0.8001, 0.5442], ["O", 0.9063, 0.9553, 0.7981], ["Si", 0.448, 0.3087, 0.9735], ["O", 0.0695, 0.1683, 0.304], ["O", 0.8906, 0.0686, 0.3218], ["Si", 0.2906, 0.2335, 0.443], ["O", 0.7135, 0.0282, 0.184], ["O", 0.2103, 0.0771, 0.1505], ["O", 0.9549, 0.4028, 0.8291], ["O", 0.4055, 0.4103, 0.897], ["O", 0.0911, 0.5858, 0.8249], ["O", 0.2555, 0.954, 0.5155], ["Si", 0.4544, 0.1922, 0.6054], ["O", 0.4982, 0.6124, 0.0652], ["O", 0.2004, 0.715, 0.6782], ["O", 0.6393, 0.749, 0.5491], ["O", 0.17, 0.3466, 0.7082], ["O", 0.8529, 0.5207, 0.2241], ["Si", 0.5163, 0.2866, 0.2182], ["Si", 0.9709, 0.6416, 0.4867], ["Si", 0.6694, 0.5353, 0.7727], ["O", 0.4253, 0.6158, 0.8444], ["Si", 0.8728, 0.6857, 0.006], ["O", 0.7703, 0.6684, 0.1001], ["O", 0.4437, 0.3482, 0.1151], ["O", 0.638, 0.6214, 0.8752], ["O", 0.4897, 0.9495, 0.0847], ["Si", 0.5229, 0.659, 0.9372], ["O", 0.4732, 0.1651, 0.2351], ["Si", 0.7684, 0.0222, 0.3115], ["Si", 0.7735, 0.9718, 0.0703], ["Si", 0.1765, 0.187, 0.2202], ["O", 0.0839, 0.8961, 0.1913], ["O", 0.5531, 0.482, 0.7267], ["O", 0.5448, 0.9114, 0.4614], ["O", 0.2896, 0.9057, 0.2578], ["O", 0.7944, 0.3105, 0.9767], ["Si", 0.6794, 0.3437, 0.0416], ["La", 0.4376, 0.536, 0.2309], ["O", 0.3763, 0.201, 0.9482], ["Si", 0.83, 0.3477, 0.8426], ["O", 0.5823, 0.3112, 0.9488], ["Si", 0.4303, 0.4923, 0.789], ["O", 0.0588, 0.7334, 0.4456], ["O", 0.1406, 0.0583, 0.6925], ["O", 0.2792, 0.649, 0.2763], ["O", 0.2724, 0.2375, 0.303], ["Si", 0.9774, 0.5168, 0.2667], ["O", 0.746, 0.4404, 0.8077], ["O", 0.9811, 0.748, 0.0582], ["O", 0.0659, 0.6077, 0.2089], ["Si", 0.7569, 0.7094, 0.5904], ["Si", 0.7351, 0.5569, 0.1752], ["O", 0.2933, 0.3553, 0.5011], ["O", 0.0239, 0.9527, 0.984], ["La", 0.7439, 0.1984, 0.5788], ["O", 0.0144, 0.7761, 0.7643], ["O", 0.4824, 0.8521, 0.672], ["O", 0.3481, 0.4746, 0.6831], ["O", 0.8397, 0.0598, 0.9866], ["Si", 0.8934, 0.8242, 0.7834], ["La", 0.0321, 0.2242, 0.6904], ["Si", 0.0786, 0.6701, 0.7132], ["La", 0.4642, 0.995, 0.2738], ["Si", 0.1973, 0.6146, 0.1714], ["Si", 0.9903, 0.8737, 0.0966], ["O", 0.9764, 0.5308, 0.4081], ["O", 0.0272, 0.1362, 0.877], ["O", 0.9131, 0.5677, 0.9621], ["O", 0.4007, 0.1709, 0.4747], ["Si", 0.1644, 0.0368, 0.5531], ["O", 0.6742, 0.0823, 0.3979], ["O", 0.5048, 0.7883, 0.9313], ["Si", 0.4597, 0.9653, 0.7443], ["O", 0.2406, 0.9146, 0.0186], ["O", 0.6917, 0.4717, 0.0734], ["O", 0.0531, 0.014, 0.4727], ["O", 0.4711, 0.0744, 0.6635], ["O", 0.9988, 0.6062, 0.6221], ["La", 0.2744, 0.7663, 0.8814], ["O", 0.3625, 0.2564, 0.6855], ["O", 0.546, 0.9808, 0.8503], ["O", 0.7016, 0.0034, 0.6088], ["O", 0.7551, 0.3601, 0.483], ["Si", 0.0136, 0.5016, 0.9036], ["O", 0.028, 0.4022, 0.2232], ["O", 0.8143, 0.7971, 0.6755], ["Si", 0.6678, 0.9669, 0.4834], ["O", 0.1896, 0.1673, 0.5105], ["O", 0.8647, 0.9019, 0.1359], ["O", 0.2244, 0.6764, 0.0491], ["O", 0.2285, 0.4815, 0.1556], ["O", 0.0854, 0.4405, 0.9968], ["O", 0.9396, 0.1863, 0.5085], ["O", 0.4282, 0.724, 0.4836]]}, "run_times": ["r²SCAN and HSE06 on the channel's crystal in our DFT code (4 atoms): 11 s on 16 vCPUs (Intel Xeon).", "melt, quench and vibrations of the glass with PET-MAD, 6 runs (116 atoms): 2,178 to 2,872 s each on 4 vCPUs (AMD EPYC).", "r²SCAN relaxation of the glass in our DFT code, 6 runs (116 atoms): 149 to 492 s each on 16 vCPUs (AMD EPYC).", "levels of the glass in our DFT code, once with HSE06 and twice with dielectric-dependent PBE0, 6 runs (116 atoms): 288 to 485 s each on 16 vCPUs (AMD EPYC, Intel Xeon).", "melt and quench of the insulator on the channel with PET-MAD, 10 runs (293 atoms): 665 to 2,904 s each on 16 vCPUs (AMD EPYC, Intel Xeon).", "r²SCAN relaxation of the stack in our DFT code, 10 runs (383 atoms): 423 to 1,124 s each on 16 vCPUs (Intel Xeon)."]}